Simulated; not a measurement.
{"formula": "Fr3RbF4", "space_group": "Cmmm", "property": "refractive index and optical absorption", "method": {"name": "r²SCAN by independent particles, moved to HSE06's gap, without excitons, local fields, phonons or spin–orbit coupling", "program": "dft", "known_error": "In our tests on 54 crystals with direct gaps over 1.2 eV, it missed the refractive index measured below the gap by 3% on average, while Abbe numbers were about a quarter too high, and absorption near the edge was often only half the measured."}, "notes": ["The onsets rest on HSE06's gap, which is too narrow in such halides, and leave out excitons, which lower a real edge and so take back part of that error. In our tests on five, that gap lay from 1.5 eV under the measured edge of absorption to 0.3 above it.", "The remaining notes are on the crystal's structure and ground state.", "Nearly all the compounds of Fr from which the hull is built are copies of like elements' compounds, so a missing competing phase is likelier than usual.", "The gap of a halide in r²SCAN is typically 25 to 35% too narrow, by our tests.", "With spin–orbit coupling a gap in r²SCAN is usually too narrow, so it needn't be nearer the real one than the gap without."], "caution": "Some of these results are doubtful; see the notes after them.", "structure": {"cell": {"a": 8.552, "b": 12.079, "c": 4.274}, "sites": [["Fr", "2a", 0, 0, 0], ["Fr", "4f", 0.25, 0.25, 0.5], ["Rb", "2b", 0.5, 0, 0], ["F", "4h", 0.2644, 0, 0.5], ["F", "4i", 0, 0.2588, 0]], "relaxed_in": "r²SCAN", "starting_structure": "a guess, made by putting other elements into another crystal's structure, with its cell estimated from like compounds, by learned potentials and a fit to DFT's volumes"}, "values": {"refractive_index_at_long_wavelengths": 1.56, "electronic_permittivity": 2.43, "refractive_index_at_589_nm": 1.57, "birefringence_at_long_wavelengths": 0.002, "birefringence_at_589_nm": 0.002, "abbe_number": 71, "onset_of_direct_absorption_at_1_per_μm_eV": 6.82, "onset_above_band_gap_eV": 0.54, "onset_of_direct_absorption_at_10_per_μm_eV": 7.88, "direct_absorption_at_589_nm_per_μm": 0, "efficiency_of_an_ideal_solar_cell_0.5_μm_thick_by_direct_absorption_percent": 0.0}, "ground_state": {"method": "r²SCAN", "program": "dft", "energy_above_hull_meV_per_atom": 14, "magnetic_order": "none"}, "notes_on_the_results": {"notes": ["Every transition is moved up by 1.06 eV, which makes the least direct gap 6.35 eV, as in HSE06. The band gap in HSE06 is 6.29 eV, and without phonons nothing is absorbed between the two.", "The transition across r²SCAN's least direct gap, at Γ, is weak: its Kane energy 2|p|²/m is 0.30 eV, as a mean over polarisations (0.00 along a, 0.89 along b and 0.00 along c). The first transition at that point whose mean Kane energy is 1 eV or more lies 0.49 eV higher.", "Direct absorption that is under 1 per μm, but can still matter in a thick piece, begins at the least direct gap of 6.35 eV.", "The polarisations' onsets lie close together: their spread, from where one reaches 1 per μm to where all do, is 0.01 eV.", "Up to 13 eV, the mean ε₂, smoothed by 0.1 eV, has peaks of 1.5 at 10.0 eV and 3.9 at 12.6 eV.", "Spin–orbit coupling, which is left out, narrows the least direct gap by 0.27 eV, and may move the onsets by as much."]}, "run_times": {"this_property": ["HSE06 single point with band energies (8 atoms, 45 k-points, bands at 6 k-points): 8 s on 16 vCPUs (AMD EPYC).", "r²SCAN single point with independent-particle optics, 2 runs (8 atoms, 80 k-points): 26 s (1 k-point for the optics, 23 empty bands) and 7.5 min (40 empty bands, k·p interpolation between the k-points) on 4 vCPUs (Intel Xeon).", "Together these used 34 vCPU-minutes."]}}